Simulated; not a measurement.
{"formula": "CaCoIr", "space_group": "Imma", "property": "magnetic ground state among collinear orders", "method": {"name": "r²SCAN", "program": "dft", "known_error": "On metals of V to Ni other than oxides and halides in our tests, it told rightly whether a magnet has a net moment or is an antiferromagnet in 82 of 96, made strong magnets' net moments 14% too large on average, and gave moments to 13 of 22 that have no magnetic order. Its competing phases and elements may have used any of our builds. Put on one zero, their energies agreed within 0.13 meV per atom in nine of ten, but about one magnetic run in fifty ended in another state."}, "notes": ["The moments are spins alone, and a site's is that within a sphere whose radius is about 0.4 of its atom's shortest bond.", "The values with spin–orbit coupling rest on a further run, with no atom moved and the spins started along c. All the others leave it out.", "r²SCAN puts the magnetic metals Cr, Fe and Co too low in energy beside many of their compounds, so one that has been made can seem unstable, most of all where that element is among its competing phases.", "Plain r²SCAN's moments in the antiferromagnetic metals that we tested were about right where the measured ones are large, but 1 to 2 μB too high where those are about 2 μB or less. Plain r²SCAN also gives moments, small or large, to many metals that have no magnetic order."], "caution": "Some of these results are doubtful; see the notes after them.", "structure": {"cell": {"a": 5.301, "b": 5.379, "c": 7.114}, "sites": [["Ca", "4e", 0, 0.25, 0.627], ["Co", "4c", 0.25, 0.25, 0.25], ["Ir", "4a", 0, 0, 0]], "relaxed_in": "r²SCAN", "starting_structure": "a calculated one from the Alexandria database"}, "values": {"magnetic_order": "antiferromagnetic", "kind_of_order_is_decided_in_this_method": true, "net_moment_μB_per_formula_unit": 0.0, "site_moments_μB": {"Co": [1.77, -1.77]}, "with_spin_orbit": {"sizes_of_spin_moments_μB": {"Co": 1.79}}, "without_it_on_the_same_k_points": {"sizes_of_spin_moments_μB": {"Co": 1.79}}, "list_of_orders": [{"order": "the ground state's order (spins opposed in all of the Co–Co pairs at 2.65 Å and all at 4.46 Å)", "energy_meV_per_magnetic_atom": -45}, {"order": "parallel spins", "energy_meV_per_magnetic_atom": 0}, {"order": "spins opposed in all of the Co–Co pairs at 2.65 Å and none at 4.46 Å", "energy_meV_per_magnetic_atom": 8.5}, {"order": "spins opposed in half of the Co–Co pairs at 2.65 Å and half at 4.46 Å", "energy_meV_per_magnetic_atom": 9.8}]}, "ground_state": {"method": "r²SCAN", "program": "dft", "energy_above_hull_meV_per_atom": 37}, "notes_on_the_results": {"notes": ["By their coarse meshes of k-points, the list's energies can be several meV off.", "Spins are opposed in all of the Co–Co pairs at 2.65 Å. The spins form alternating (101) layers, 2.1 Å apart.", "This is the lowest state found from 17 collinear starts. The list's distances and energies, per Co, are from rougher runs with fewer k-points, on one structure close to the final one. With the two compared states relaxed and with the full k-points, this state lies 39 meV per Co below parallel spins. The list leaves out further states, from +47 up."]}}